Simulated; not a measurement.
{"series": "A molecule breaks one of a surface atom's bonds (the proton's relay: none; the surface: Ge(111), with one H on each top Ge atom; the site: 1; the bond: to *Ge (a back bond); the atom's end groups: Cl₃; the atom's bonds to the solid: 1; the added atom: Si)", "what_changes": "the etchant", "about": "These values are gathered from the members' own records, and the series may have further members that aren't given here. A pair of members is compared in the methods that have both. The methods disagree on it if two put it in opposite orders, each by more than any stated margin, and it's otherwise too close to tell if one is within that margin. Signs are counted likewise. A percentage is null where the mean size is within the margin. Agreement between methods doesn't show that they're right.", "quantities": [{"quantity": "the barrier from the lowest earlier minimum on the surface to the saddle, in eV", "methods_and_checks": [{"for": ["Cl₂"], "about": "Plane-wave PAW DFT on slabs in VASP 6.6.1, with no zero-point terms. A learned potential proposed the structures, r²SCAN+rVV10 converged them, and any other method is a single point on those. Where 17 saddles from the same search were set against experiments, mostly for small molecules on silicon and metals, r²SCAN+rVV10's energy from the gas was off by 0.38 eV on average (70% of their mean size), and too low in 16. Against seven measured activation energies of eliminations from silanes, halodisilanes and germanes in the gas, r²SCAN+rVV10 with zero-point terms was off by 0.18 eV on average (8%), and missed our mark on the changes between like reactions (0.28 eV off, or about 100% of their mean size). On those molecules ωB97M-V (7%) and CCSD(T) (5%) met our marks. The highest step of one atom's removal didn't predict the measured activation energies of eight whole etches of Si and SiO₂, and missed our mark. Three of those, all by halogens or their atoms, had a stage for which no path to a stable product was found, and the other five were off by 0.8 eV on average (about 80%). These checks, and any counts of repeated searches, are from calculations in our DFT code, another code. The quickest 26 of 28 steps that were searched afresh in both codes had the same sort of outcome, though in one a search found only a part of the path. Their r²SCAN+rVV10 barriers and other energies differed by a mean 0.018 eV (under 2%), and by at most 0.05 eV but for two reaction energies (0.13 and 0.28 eV), whose searches probably found different products. The other 2 weren't compared. RPBE has no dispersion term, so can put a state that dispersion binds, as it does a large adsorbed molecule, far too high. The methods' agreement is therefore also counted without it."}, {"for": ["HCl", "HF", "H₂O"], "about": "Plane-wave PAW DFT on slabs in VASP 6.6.1, with no zero-point terms. A learned potential proposed the structures, r²SCAN+rVV10 converged them, and any other method is a single point on those. Where 17 saddles from the same search were set against experiments, mostly for small molecules on silicon and metals, r²SCAN+rVV10's energy from the gas was off by 0.38 eV on average (70% of their mean size), and too low in 16. Against seven measured activation energies of eliminations from silanes, halodisilanes and germanes in the gas, r²SCAN+rVV10 with zero-point terms was off by 0.18 eV on average (8%), and missed our mark on the changes between like reactions (0.28 eV off, or about 100% of their mean size). On those molecules ωB97M-V (7%) and CCSD(T) (5%) met our marks. The highest step of one atom's removal didn't predict the measured activation energies of eight whole etches of Si and SiO₂, and missed our mark. Three of those, all by halogens or their atoms, had a stage for which no path to a stable product was found, and the other five were off by 0.8 eV on average (about 80%). These checks, and any counts of repeated searches, are from calculations in our DFT code, another code. The quickest 26 of 28 steps that were searched afresh in both codes had the same sort of outcome, though in one a search found only a part of the path. Their r²SCAN+rVV10 barriers and other energies differed by a mean 0.018 eV (under 2%), and by at most 0.05 eV but for two reaction energies (0.13 and 0.28 eV), whose searches probably found different products. The other 2 weren't compared. RPBE has no dispersion term, so can put a state that dispersion binds, as it does a large adsorbed molecule, far too high. The methods' agreement is therefore also counted without it. A value “on a cluster” is a hybrid's on the slab, corrected to the named method on a cluster that is cut from it, and so isn't independent of that hybrid's."}], "members": [{"member": "Cl₂", "note": "No path was found."}, {"member": "HCl", "r²SCAN+rVV10": 1.93, "HSE06-D3(BJ)": 2.1, "rev-vdW-DF2": 1.78, "RPBE": 1.99, "ωB97M-V on a cluster": 2.27}, {"member": "HF", "r²SCAN+rVV10": 1.76, "HSE06-D3(BJ)": 1.98, "rev-vdW-DF2": 1.7, "RPBE": 1.82, "ωB97M-V on a cluster": 2.02}, {"member": "H₂O", "r²SCAN+rVV10": 1.58, "HSE06-D3(BJ)": 1.74, "rev-vdW-DF2": 1.51, "RPBE": 1.51, "ωB97M-V on a cluster": 1.77}], "agreement": {"margin": 0.03, "all methods but RPBE and ωB97M-V on a cluster": {"on_each_member's_sign": {"agree": 3, "disagree": 0}, "on_each_pair's_order": {"agree": 3, "disagree": 0}}, "all methods": {"on_each_member's_sign": {"agree": 3, "disagree": 0}, "on_each_pair's_order": {"agree": 3, "disagree": 0}}, "HSE06-D3(BJ) against r²SCAN+rVV10": {"on_each_member's_sign": {"agree": 3, "disagree": 0}, "on_each_pair's_order": {"agree": 3, "disagree": 0}, "mean_difference": 0.183, "mean_absolute_difference_as_percent_of_the_mean_size": 10.4, "mean_absolute_difference_in_changes_between_members_as_percent_of_their_mean_size": 17.1}, "rev-vdW-DF2 against r²SCAN+rVV10": {"on_each_member's_sign": {"agree": 3, "disagree": 0}, "on_each_pair's_order": {"agree": 3, "disagree": 0}, "mean_difference": -0.0933, "mean_absolute_difference_as_percent_of_the_mean_size": 5.3, "mean_absolute_difference_in_changes_between_members_as_percent_of_their_mean_size": 25.7}, "RPBE against r²SCAN+rVV10": {"on_each_member's_sign": {"agree": 3, "disagree": 0}, "on_each_pair's_order": {"agree": 3, "disagree": 0}, "mean_difference": 0.0167, "mean_absolute_difference_as_percent_of_the_mean_size": 3.6, "mean_absolute_difference_in_changes_between_members_as_percent_of_their_mean_size": 37.1}, "ωB97M-V on a cluster against r²SCAN+rVV10": {"on_each_member's_sign": {"agree": 3, "disagree": 0}, "on_each_pair's_order": {"agree": 3, "disagree": 0}, "mean_difference": 0.263, "mean_absolute_difference_as_percent_of_the_mean_size": 15.0, "mean_absolute_difference_in_changes_between_members_as_percent_of_their_mean_size": 42.9}}}, {"quantity": "the largest rise on the whole way from the reactants to the products, any desorption included, in eV", "methods_and_checks": [{"for": ["Cl₂"], "about": "Plane-wave PAW DFT on slabs in VASP 6.6.1, with no zero-point terms. A learned potential proposed the structures, r²SCAN+rVV10 converged them, and any other method is a single point on those. Where 17 saddles from the same search were set against experiments, mostly for small molecules on silicon and metals, r²SCAN+rVV10's energy from the gas was off by 0.38 eV on average (70% of their mean size), and too low in 16. Against seven measured activation energies of eliminations from silanes, halodisilanes and germanes in the gas, r²SCAN+rVV10 with zero-point terms was off by 0.18 eV on average (8%), and missed our mark on the changes between like reactions (0.28 eV off, or about 100% of their mean size). On those molecules ωB97M-V (7%) and CCSD(T) (5%) met our marks. The highest step of one atom's removal didn't predict the measured activation energies of eight whole etches of Si and SiO₂, and missed our mark. Three of those, all by halogens or their atoms, had a stage for which no path to a stable product was found, and the other five were off by 0.8 eV on average (about 80%). These checks, and any counts of repeated searches, are from calculations in our DFT code, another code. The quickest 26 of 28 steps that were searched afresh in both codes had the same sort of outcome, though in one a search found only a part of the path. Their r²SCAN+rVV10 barriers and other energies differed by a mean 0.018 eV (under 2%), and by at most 0.05 eV but for two reaction energies (0.13 and 0.28 eV), whose searches probably found different products. The other 2 weren't compared. RPBE has no dispersion term, so can put a state that dispersion binds, as it does a large adsorbed molecule, far too high. The methods' agreement is therefore also counted without it."}, {"for": ["HCl", "HF", "H₂O"], "about": "Plane-wave PAW DFT on slabs in VASP 6.6.1, with no zero-point terms. A learned potential proposed the structures, r²SCAN+rVV10 converged them, and any other method is a single point on those. Where 17 saddles from the same search were set against experiments, mostly for small molecules on silicon and metals, r²SCAN+rVV10's energy from the gas was off by 0.38 eV on average (70% of their mean size), and too low in 16. Against seven measured activation energies of eliminations from silanes, halodisilanes and germanes in the gas, r²SCAN+rVV10 with zero-point terms was off by 0.18 eV on average (8%), and missed our mark on the changes between like reactions (0.28 eV off, or about 100% of their mean size). On those molecules ωB97M-V (7%) and CCSD(T) (5%) met our marks. The highest step of one atom's removal didn't predict the measured activation energies of eight whole etches of Si and SiO₂, and missed our mark. Three of those, all by halogens or their atoms, had a stage for which no path to a stable product was found, and the other five were off by 0.8 eV on average (about 80%). These checks, and any counts of repeated searches, are from calculations in our DFT code, another code. The quickest 26 of 28 steps that were searched afresh in both codes had the same sort of outcome, though in one a search found only a part of the path. Their r²SCAN+rVV10 barriers and other energies differed by a mean 0.018 eV (under 2%), and by at most 0.05 eV but for two reaction energies (0.13 and 0.28 eV), whose searches probably found different products. The other 2 weren't compared. RPBE has no dispersion term, so can put a state that dispersion binds, as it does a large adsorbed molecule, far too high. The methods' agreement is therefore also counted without it. A value “on a cluster” is a hybrid's on the slab, corrected to the named method on a cluster that is cut from it, and so isn't independent of that hybrid's."}], "members": [{"member": "Cl₂", "note": "No path was found."}, {"member": "HCl", "r²SCAN+rVV10": 1.93, "HSE06-D3(BJ)": 2.1, "rev-vdW-DF2": 1.78, "RPBE": 2.08, "ωB97M-V on a cluster": 2.27}, {"member": "HF", "r²SCAN+rVV10": 1.76, "HSE06-D3(BJ)": 1.98, "rev-vdW-DF2": 1.7, "RPBE": 1.82, "ωB97M-V on a cluster": 2.02}, {"member": "H₂O", "r²SCAN+rVV10": 1.58, "HSE06-D3(BJ)": 1.74, "rev-vdW-DF2": 1.51, "RPBE": 1.58, "ωB97M-V on a cluster": 1.77}], "agreement": {"margin": 0.03, "all methods but RPBE and ωB97M-V on a cluster": {"on_each_member's_sign": {"agree": 3, "disagree": 0}, "on_each_pair's_order": {"agree": 3, "disagree": 0}}, "all methods": {"on_each_member's_sign": {"agree": 3, "disagree": 0}, "on_each_pair's_order": {"agree": 3, "disagree": 0}}, "HSE06-D3(BJ) against r²SCAN+rVV10": {"on_each_member's_sign": {"agree": 3, "disagree": 0}, "on_each_pair's_order": {"agree": 3, "disagree": 0}, "mean_difference": 0.183, "mean_absolute_difference_as_percent_of_the_mean_size": 10.4, "mean_absolute_difference_in_changes_between_members_as_percent_of_their_mean_size": 17.1}, "rev-vdW-DF2 against r²SCAN+rVV10": {"on_each_member's_sign": {"agree": 3, "disagree": 0}, "on_each_pair's_order": {"agree": 3, "disagree": 0}, "mean_difference": -0.0933, "mean_absolute_difference_as_percent_of_the_mean_size": 5.3, "mean_absolute_difference_in_changes_between_members_as_percent_of_their_mean_size": 25.7}, "RPBE against r²SCAN+rVV10": {"on_each_member's_sign": {"agree": 3, "disagree": 0}, "on_each_pair's_order": {"agree": 3, "disagree": 0}, "mean_difference": 0.07, "mean_absolute_difference_as_percent_of_the_mean_size": 4.0, "mean_absolute_difference_in_changes_between_members_as_percent_of_their_mean_size": 42.9}, "ωB97M-V on a cluster against r²SCAN+rVV10": {"on_each_member's_sign": {"agree": 3, "disagree": 0}, "on_each_pair's_order": {"agree": 3, "disagree": 0}, "mean_difference": 0.263, "mean_absolute_difference_as_percent_of_the_mean_size": 15.0, "mean_absolute_difference_in_changes_between_members_as_percent_of_their_mean_size": 42.9}}}, {"quantity": "the saddle's energy from the gas, in eV", "methods_and_checks": [{"for": ["Cl₂"], "about": "Plane-wave PAW DFT on slabs in VASP 6.6.1, with no zero-point terms. A learned potential proposed the structures, r²SCAN+rVV10 converged them, and any other method is a single point on those. Where 17 saddles from the same search were set against experiments, mostly for small molecules on silicon and metals, r²SCAN+rVV10's energy from the gas was off by 0.38 eV on average (70% of their mean size), and too low in 16. Against seven measured activation energies of eliminations from silanes, halodisilanes and germanes in the gas, r²SCAN+rVV10 with zero-point terms was off by 0.18 eV on average (8%), and missed our mark on the changes between like reactions (0.28 eV off, or about 100% of their mean size). On those molecules ωB97M-V (7%) and CCSD(T) (5%) met our marks. The highest step of one atom's removal didn't predict the measured activation energies of eight whole etches of Si and SiO₂, and missed our mark. Three of those, all by halogens or their atoms, had a stage for which no path to a stable product was found, and the other five were off by 0.8 eV on average (about 80%). These checks, and any counts of repeated searches, are from calculations in our DFT code, another code. The quickest 26 of 28 steps that were searched afresh in both codes had the same sort of outcome, though in one a search found only a part of the path. Their r²SCAN+rVV10 barriers and other energies differed by a mean 0.018 eV (under 2%), and by at most 0.05 eV but for two reaction energies (0.13 and 0.28 eV), whose searches probably found different products. The other 2 weren't compared. RPBE has no dispersion term, so can put a state that dispersion binds, as it does a large adsorbed molecule, far too high. The methods' agreement is therefore also counted without it."}, {"for": ["HCl", "HF", "H₂O"], "about": "Plane-wave PAW DFT on slabs in VASP 6.6.1, with no zero-point terms. A learned potential proposed the structures, r²SCAN+rVV10 converged them, and any other method is a single point on those. Where 17 saddles from the same search were set against experiments, mostly for small molecules on silicon and metals, r²SCAN+rVV10's energy from the gas was off by 0.38 eV on average (70% of their mean size), and too low in 16. Against seven measured activation energies of eliminations from silanes, halodisilanes and germanes in the gas, r²SCAN+rVV10 with zero-point terms was off by 0.18 eV on average (8%), and missed our mark on the changes between like reactions (0.28 eV off, or about 100% of their mean size). On those molecules ωB97M-V (7%) and CCSD(T) (5%) met our marks. The highest step of one atom's removal didn't predict the measured activation energies of eight whole etches of Si and SiO₂, and missed our mark. Three of those, all by halogens or their atoms, had a stage for which no path to a stable product was found, and the other five were off by 0.8 eV on average (about 80%). These checks, and any counts of repeated searches, are from calculations in our DFT code, another code. The quickest 26 of 28 steps that were searched afresh in both codes had the same sort of outcome, though in one a search found only a part of the path. Their r²SCAN+rVV10 barriers and other energies differed by a mean 0.018 eV (under 2%), and by at most 0.05 eV but for two reaction energies (0.13 and 0.28 eV), whose searches probably found different products. The other 2 weren't compared. RPBE has no dispersion term, so can put a state that dispersion binds, as it does a large adsorbed molecule, far too high. The methods' agreement is therefore also counted without it. A value “on a cluster” is a hybrid's on the slab, corrected to the named method on a cluster that is cut from it, and so isn't independent of that hybrid's."}], "members": [{"member": "Cl₂", "note": "No path was found."}, {"member": "HCl", "r²SCAN+rVV10": 1.73, "HSE06-D3(BJ)": 1.86, "rev-vdW-DF2": 1.59, "RPBE": 2.08, "ωB97M-V on a cluster": 2.06}, {"member": "HF", "r²SCAN+rVV10": 1.53, "HSE06-D3(BJ)": 1.79, "rev-vdW-DF2": 1.5, "RPBE": 1.82, "ωB97M-V on a cluster": 1.84}, {"member": "H₂O", "r²SCAN+rVV10": 1.36, "HSE06-D3(BJ)": 1.55, "rev-vdW-DF2": 1.33, "RPBE": 1.58, "ωB97M-V on a cluster": 1.59}], "agreement": {"margin": 0.03, "all methods but RPBE and ωB97M-V on a cluster": {"on_each_member's_sign": {"agree": 3, "disagree": 0}, "on_each_pair's_order": {"agree": 3, "disagree": 0}}, "all methods": {"on_each_member's_sign": {"agree": 3, "disagree": 0}, "on_each_pair's_order": {"agree": 3, "disagree": 0}}, "HSE06-D3(BJ) against r²SCAN+rVV10": {"on_each_member's_sign": {"agree": 3, "disagree": 0}, "on_each_pair's_order": {"agree": 3, "disagree": 0}, "mean_difference": 0.193, "mean_absolute_difference_as_percent_of_the_mean_size": 12.6, "mean_absolute_difference_in_changes_between_members_as_percent_of_their_mean_size": 35.1}, "rev-vdW-DF2 against r²SCAN+rVV10": {"on_each_member's_sign": {"agree": 3, "disagree": 0}, "on_each_pair's_order": {"agree": 3, "disagree": 0}, "mean_difference": -0.0667, "mean_absolute_difference_as_percent_of_the_mean_size": 4.3, "mean_absolute_difference_in_changes_between_members_as_percent_of_their_mean_size": 29.7}, "RPBE against r²SCAN+rVV10": {"on_each_member's_sign": {"agree": 3, "disagree": 0}, "on_each_pair's_order": {"agree": 3, "disagree": 0}, "mean_difference": 0.287, "mean_absolute_difference_as_percent_of_the_mean_size": 18.6, "mean_absolute_difference_in_changes_between_members_as_percent_of_their_mean_size": 35.1}, "ωB97M-V on a cluster against r²SCAN+rVV10": {"on_each_member's_sign": {"agree": 3, "disagree": 0}, "on_each_pair's_order": {"agree": 3, "disagree": 0}, "mean_difference": 0.29, "mean_absolute_difference_as_percent_of_the_mean_size": 18.8, "mean_absolute_difference_in_changes_between_members_as_percent_of_their_mean_size": 27.0}}}, {"quantity": "the reaction energy, in eV", "methods_and_checks": [{"for": ["Cl₂"], "about": "Plane-wave PAW DFT on slabs in VASP 6.6.1, with no zero-point terms. A learned potential proposed the structures, r²SCAN+rVV10 converged them, and any other method is a single point on those. Where 17 saddles from the same search were set against experiments, mostly for small molecules on silicon and metals, r²SCAN+rVV10's energy from the gas was off by 0.38 eV on average (70% of their mean size), and too low in 16. Against seven measured activation energies of eliminations from silanes, halodisilanes and germanes in the gas, r²SCAN+rVV10 with zero-point terms was off by 0.18 eV on average (8%), and missed our mark on the changes between like reactions (0.28 eV off, or about 100% of their mean size). On those molecules ωB97M-V (7%) and CCSD(T) (5%) met our marks. The highest step of one atom's removal didn't predict the measured activation energies of eight whole etches of Si and SiO₂, and missed our mark. Three of those, all by halogens or their atoms, had a stage for which no path to a stable product was found, and the other five were off by 0.8 eV on average (about 80%). These checks, and any counts of repeated searches, are from calculations in our DFT code, another code. The quickest 26 of 28 steps that were searched afresh in both codes had the same sort of outcome, though in one a search found only a part of the path. Their r²SCAN+rVV10 barriers and other energies differed by a mean 0.018 eV (under 2%), and by at most 0.05 eV but for two reaction energies (0.13 and 0.28 eV), whose searches probably found different products. The other 2 weren't compared. RPBE has no dispersion term, so can put a state that dispersion binds, as it does a large adsorbed molecule, far too high. The methods' agreement is therefore also counted without it."}, {"for": ["HCl", "HF", "H₂O"], "about": "Plane-wave PAW DFT on slabs in VASP 6.6.1, with no zero-point terms. A learned potential proposed the structures, r²SCAN+rVV10 converged them, and any other method is a single point on those. Where 17 saddles from the same search were set against experiments, mostly for small molecules on silicon and metals, r²SCAN+rVV10's energy from the gas was off by 0.38 eV on average (70% of their mean size), and too low in 16. Against seven measured activation energies of eliminations from silanes, halodisilanes and germanes in the gas, r²SCAN+rVV10 with zero-point terms was off by 0.18 eV on average (8%), and missed our mark on the changes between like reactions (0.28 eV off, or about 100% of their mean size). On those molecules ωB97M-V (7%) and CCSD(T) (5%) met our marks. The highest step of one atom's removal didn't predict the measured activation energies of eight whole etches of Si and SiO₂, and missed our mark. Three of those, all by halogens or their atoms, had a stage for which no path to a stable product was found, and the other five were off by 0.8 eV on average (about 80%). These checks, and any counts of repeated searches, are from calculations in our DFT code, another code. The quickest 26 of 28 steps that were searched afresh in both codes had the same sort of outcome, though in one a search found only a part of the path. Their r²SCAN+rVV10 barriers and other energies differed by a mean 0.018 eV (under 2%), and by at most 0.05 eV but for two reaction energies (0.13 and 0.28 eV), whose searches probably found different products. The other 2 weren't compared. RPBE has no dispersion term, so can put a state that dispersion binds, as it does a large adsorbed molecule, far too high. The methods' agreement is therefore also counted without it. A value “on a cluster” is a hybrid's on the slab, corrected to the named method on a cluster that is cut from it, and so isn't independent of that hybrid's."}], "members": [{"member": "Cl₂", "note": "Its own record lists a doubt.", "r²SCAN+rVV10": -3.0, "HSE06-D3(BJ)": -2.68, "rev-vdW-DF2": -2.69, "RPBE": -3.15}, {"member": "HCl", "r²SCAN+rVV10": -0.33, "HSE06-D3(BJ)": -0.03, "rev-vdW-DF2": -0.19, "RPBE": -0.77, "ωB97M-V on a cluster": -0.19}, {"member": "HF", "r²SCAN+rVV10": -0.86, "HSE06-D3(BJ)": -0.46, "rev-vdW-DF2": -0.65, "RPBE": -1.25, "ωB97M-V on a cluster": -0.72}, {"member": "H₂O", "r²SCAN+rVV10": -0.49, "HSE06-D3(BJ)": -0.13, "rev-vdW-DF2": -0.3, "RPBE": -0.86, "ωB97M-V on a cluster": -0.36}], "agreement": {"margin": 0.03, "all methods but RPBE and ωB97M-V on a cluster": {"on_each_member's_sign": {"agree": 3, "disagree": 0, "too_close_to_tell": 1}, "on_each_pair's_order": {"agree": 6, "disagree": 0}}, "all methods": {"on_each_member's_sign": {"agree": 3, "disagree": 0, "too_close_to_tell": 1}, "on_each_pair's_order": {"agree": 6, "disagree": 0}}, "HSE06-D3(BJ) against r²SCAN+rVV10": {"on_each_member's_sign": {"agree": 3, "disagree": 0, "too_close_to_tell": 1}, "on_each_pair's_order": {"agree": 6, "disagree": 0}, "mean_difference": 0.345, "mean_absolute_difference_as_percent_of_the_mean_size": 29.5, "mean_absolute_difference_in_changes_between_members_as_percent_of_their_mean_size": 4.1}, "rev-vdW-DF2 against r²SCAN+rVV10": {"on_each_member's_sign": {"agree": 4, "disagree": 0}, "on_each_pair's_order": {"agree": 6, "disagree": 0}, "mean_difference": 0.213, "mean_absolute_difference_as_percent_of_the_mean_size": 18.2, "mean_absolute_difference_in_changes_between_members_as_percent_of_their_mean_size": 6.3}, "RPBE against r²SCAN+rVV10": {"on_each_member's_sign": {"agree": 4, "disagree": 0}, "on_each_pair's_order": {"agree": 6, "disagree": 0}, "mean_difference": -0.337, "mean_absolute_difference_as_percent_of_the_mean_size": 28.8, "mean_absolute_difference_in_changes_between_members_as_percent_of_their_mean_size": 10.6}, "ωB97M-V on a cluster against r²SCAN+rVV10": {"on_each_member's_sign": {"agree": 3, "disagree": 0}, "on_each_pair's_order": {"agree": 3, "disagree": 0}, "mean_difference": 0.137, "mean_absolute_difference_as_percent_of_the_mean_size": 24.4, "mean_absolute_difference_in_changes_between_members_as_percent_of_their_mean_size": 1.9}}}, {"quantity": "the adsorption energy, in eV", "methods_and_checks": ["Plane-wave PAW DFT on slabs in VASP 6.6.1, with no zero-point terms. A learned potential proposed the structures, r²SCAN+rVV10 converged them, and any other method is a single point on those. Where 17 saddles from the same search were set against experiments, mostly for small molecules on silicon and metals, r²SCAN+rVV10's energy from the gas was off by 0.38 eV on average (70% of their mean size), and too low in 16. Against seven measured activation energies of eliminations from silanes, halodisilanes and germanes in the gas, r²SCAN+rVV10 with zero-point terms was off by 0.18 eV on average (8%), and missed our mark on the changes between like reactions (0.28 eV off, or about 100% of their mean size). On those molecules ωB97M-V (7%) and CCSD(T) (5%) met our marks. The highest step of one atom's removal didn't predict the measured activation energies of eight whole etches of Si and SiO₂, and missed our mark. Three of those, all by halogens or their atoms, had a stage for which no path to a stable product was found, and the other five were off by 0.8 eV on average (about 80%). These checks, and any counts of repeated searches, are from calculations in our DFT code, another code. The quickest 26 of 28 steps that were searched afresh in both codes had the same sort of outcome, though in one a search found only a part of the path. Their r²SCAN+rVV10 barriers and other energies differed by a mean 0.018 eV (under 2%), and by at most 0.05 eV but for two reaction energies (0.13 and 0.28 eV), whose searches probably found different products. The other 2 weren't compared. RPBE has no dispersion term, so can put a state that dispersion binds, as it does a large adsorbed molecule, far too high. The methods' agreement is therefore also counted without it. A value “on a cluster” is a hybrid's on the slab, corrected to the named method on a cluster that is cut from it, and so isn't independent of that hybrid's."], "members": [{"member": "HCl", "r²SCAN+rVV10": -0.2, "HSE06-D3(BJ)": -0.24, "rev-vdW-DF2": -0.19, "RPBE": 0.08, "ωB97M-V on a cluster": -0.21}, {"member": "HF", "r²SCAN+rVV10": -0.22, "HSE06-D3(BJ)": -0.19, "rev-vdW-DF2": -0.19, "RPBE": 0.0, "ωB97M-V on a cluster": -0.18}, {"member": "H₂O", "r²SCAN+rVV10": -0.22, "HSE06-D3(BJ)": -0.19, "rev-vdW-DF2": -0.19, "RPBE": 0.07, "ωB97M-V on a cluster": -0.18}], "agreement": {"margin": 0.03, "all methods but RPBE and ωB97M-V on a cluster": {"on_each_member's_sign": {"agree": 3, "disagree": 0}, "on_each_pair's_order": {"agree": 0, "disagree": 0, "too_close_to_tell": 3}}, "all methods": {"on_each_member's_sign": {"agree": 0, "disagree": 2, "too_close_to_tell": 1}, "on_each_pair's_order": {"agree": 0, "disagree": 1, "too_close_to_tell": 2}}, "HSE06-D3(BJ) against r²SCAN+rVV10": {"on_each_member's_sign": {"agree": 3, "disagree": 0}, "on_each_pair's_order": {"agree": 0, "disagree": 0, "too_close_to_tell": 3}, "mean_difference": 0.00667, "mean_absolute_difference_as_percent_of_the_mean_size": 15.6, "mean_absolute_difference_in_changes_between_members_as_percent_of_their_mean_size": null}, "rev-vdW-DF2 against r²SCAN+rVV10": {"on_each_member's_sign": {"agree": 3, "disagree": 0}, "on_each_pair's_order": {"agree": 0, "disagree": 0, "too_close_to_tell": 3}, "mean_difference": 0.0233, "mean_absolute_difference_as_percent_of_the_mean_size": 10.9, "mean_absolute_difference_in_changes_between_members_as_percent_of_their_mean_size": null}, "RPBE against r²SCAN+rVV10": {"on_each_member's_sign": {"agree": 0, "disagree": 2, "too_close_to_tell": 1}, "on_each_pair's_order": {"agree": 0, "disagree": 0, "too_close_to_tell": 3}, "mean_difference": 0.263, "mean_absolute_difference_as_percent_of_the_mean_size": 123.4, "mean_absolute_difference_in_changes_between_members_as_percent_of_their_mean_size": null}, "ωB97M-V on a cluster against r²SCAN+rVV10": {"on_each_member's_sign": {"agree": 3, "disagree": 0}, "on_each_pair's_order": {"agree": 0, "disagree": 0, "too_close_to_tell": 3}, "mean_difference": 0.0233, "mean_absolute_difference_as_percent_of_the_mean_size": 14.1, "mean_absolute_difference_in_changes_between_members_as_percent_of_their_mean_size": null}}}]}